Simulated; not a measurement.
{"formula": "CdZn3Se4", "space_group": "P-43m", "property": "point defect", "of": {"defect": "Se vacancy"}, "method": {"name": "r²SCAN supercell at one k-point, searched from several starting structures in PBEsol, corrected for its size, and set against HSE06's band edges", "program": "VASP 6.6.1, with our DFT code for the band edges and the permittivity, and pydefect 0.10.1 for the correction", "known_error": "Seven anion vacancies' levels were 0.6 eV from measured ones on average; formation energies were 0.5 eV off for Schottky and Frenkel pairs, nearly all in halides, and a like calculation of neutral oxygen vacancies was 0.8 eV off."}, "notes": ["Only the nearest neighbours are listed, so longer bonds may be left out.", "The remaining notes are on the crystal's structure and ground state.", "The gap in r²SCAN is typically 20 to 30% too narrow, by our tests."], "caution": "Some of these results are doubtful; see the notes after them.", "values": {"host_band_gap_eV": 2.1, "stable_charges": [2, 0], "transition_levels": [{"charges": "+2/0", "above_valence_band_eV": 1.21, "below_conduction_band_eV": 0.89}], "formation_energy_with_fermi_level_at_valence_band_top_eV": {"+2": -0.52, "+1": 1.03, "0": 1.91, "-1": 4.27, "-2": 6.38}, "formation_energy_with_fermi_level_in_mid_gap_eV": 1.58, "growth_for_these_energies": {"favours_the_defect": "most", "chemical_potentials_from_elements_at_0_K_eV": {"Se": -1.53}, "in_equilibrium_with": ["the phases into which the crystal would decompose, in its place", "elemental Cd", "solid CdSe from the Materials Project"]}, "opposite_growth": {"chemical_potentials_from_elements_at_0_K_eV": {"Se": 0.0}, "in_equilibrium_with": ["the phases into which the crystal would decompose, in its place", "elemental Se"], "adds_to_formation_energy_eV": 1.53}, "capture_of_a_carrier": {"charge_before": 1, "captures": "electron", "zero_phonon_line_eV": 1.22, "relaxation_energy_eV": 1.11, "mean_phonon_energy_meV": 11, "huang_rhys_factor": 103.5, "classical_barrier_to_nonradiative_capture_eV": 0.0, "emission_peak_if_radiative_eV": null, "emission_width_at_300_K_eV": null}}, "structure": {"cell": {"a": 5.783}, "sites": [["Cd", "1a", 0, 0, 0], ["Zn", "3c", 0, 0.5, 0.5], ["Se", "4e", 0.2615, 0.2615, 0.2615]], "relaxed_in": "r²SCAN", "starting_structure": "a calculated one from the Materials Project"}, "ground_state": {"method": "r²SCAN", "program": "our DFT code", "energy_above_hull_meV_per_atom": 14, "magnetic_order": "none"}, "notes_on_the_results": {"notes": ["Charges from +2 to −4 were calculated, in a supercell of 48 atoms whose images lie 10.0 Å apart. There, at one mean-value k-point, away from Γ, VASP relaxed 19 defect structures with PBEsol, and then, with r²SCAN, the best at each charge that the defect held. A relaxation stops, often at its first step in the second functional, once it is predicted to gain under 4 meV more in the first or 8 meV in the second, and that gain is counted. One that runs out of steps may have up to 50 meV left. The size correction (after Kumagai and Oba) uses a static permittivity of 9.7.", "Aligned by the mean electrostatic potential, HSE06's valence-band top lies 0.32 eV below r²SCAN's, and its conduction-band bottom 0.21 eV above r²SCAN's, whose gap is 1.57 eV with the supercell's settings. Unless it is said below, a deep level stays put while those edges move, so its depth changes by that edge's shift.", "The level (+2/0) takes more than one electron at once (negative U), and there the charge +1 lies 0.33 eV higher. No negative state was found to be stable in the gap (though the crossing (0/−1) lies only 0.27 eV inside the conduction band).", "At a charge of +2, its 3 nearest Zn (at first 2.47 Å away) move about 0.6 Å outwards, and its nearest Cd (at first 2.62 Å away) moves about 0.5 Å outwards. At a charge of 0, one Cd atom nearby moves 1.0 Å towards the site, and then has 1 Zn at 2.66 Å and 3 Se at 2.83 to 2.97 Å.", "At a charge of −2 it or the atoms near it can rearrange, but the best such structure that was found misses being stable by 0.28 eV where it comes nearest: one Cd atom nearby moves 1.2 Å towards the site, and then has 3 Zn at 2.59 to 3.15 Å and 3 Se at 2.87 to 3.13 Å.", "These energies put the crystal 14 meV per atom above its competing phases of other formulas, which is within the functional's error, so it is taken as level with them, which narrows the chemical potentials' range or fixes them.", "At a charge of +1 the defect can capture an electron from the conduction-band bottom, which frees 1.22 eV. The atoms then move, by 9.3 amu^½ Å in mass-weighted distance, and give 1.11 eV to phonons, so the emission peaks at 0.11 eV. Of that relaxation, 0.09 eV is the correction for the cell's size, mostly for the ions' polarisation beyond it. The motion and its forces are only those within the cell. By the forces that set off that motion, the phonons' mean energy is 11 meV, and so the Huang–Rhys factor is 104. That makes the band 0.26 eV wide at half its height in the cold, and 0.57 eV at 300 K. The two states' parabolas cross 0.00 eV up, which is the classical barrier to capture without light. Any error in HSE06's gap passes into these energies. This capture is at the level (+1/0), 0.88 eV above the valence-band top and 1.22 eV below the conduction-band bottom. That isn't among the levels above, since the state at a charge of +1 misses being stable by 0.33 eV where it comes nearest. In that state, with one unpaired electron and 42% of the atoms' spin on one Cd, its 3 nearest Zn (at first 2.47 Å away) move about 0.45 Å outwards, and its nearest Cd (at first 2.62 Å away) moves about 0.6 Å inwards. Stiff modes rule the phonons' mean energy, so the Huang–Rhys factor is a lower bound. By these energies so much of what the capture frees goes to phonons that it would hardly give light, so its peak and width are only for information. In our tests in GaN, this method's emission peaks were 0.15 to 0.9 eV too low.", "With the Fermi level at the valence-band top, the formation energy is 9.79 eV at a charge of −3 and 13.17 eV at −4. By these runs those charges are never stable, and in a larger cell the defect may not keep them.", "With the Fermi level less than 0.26 eV above the valence-band top its energy is below zero, so it would form until it had pushed the Fermi level back.", "The remaining notes are on the crystal's structure and ground state.", "Learned potentials relaxed some other structures of this formula and put them higher, and DFT didn't calculate them, so one may still be lower."]}, "run_times": {"this_property": ["Our DFT code, r²SCAN single point (8 atoms, 54 k-points): 6 s on 4 vCPUs (Intel Xeon).", "Our DFT code, HSE06 single point (8 atoms, 54 k-points): 16 s on 16 vCPUs (Intel Xeon).", "Our DFT code, r²SCAN single point with band energies (8 atoms, 5×5×5 k-mesh, bands at 4 k-points): 6 s on 4 vCPUs (Intel Xeon).", "Our DFT code, r²SCAN DFPT Γ-point phonons, permittivity and Born charges with their ground state (8 atoms, 5×5×5 k-mesh, 7×7×7 k-mesh for the density and further k-points of its own for the field's response): 54 s on 16 vCPUs (Intel Xeon).", "pydefect, finite-size charge corrections, 23 runs: 2 to 3 s each on 4 vCPUs, summing to 50 s.", "Its runs, timed or not, include those on the perfect crystal, and any on an element, but not those behind its hull of competing phases."]}}